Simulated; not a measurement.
{"formula": "RhRuO4", "space_group": "Cmmm", "property": "magnetic ordering temperature, exchange couplings and magnons", "method": {"name": "r²SCAN linear response, with a classical Monte Carlo", "program": "The DFT code and UppASD 6.0.2"}, "notes": ["These values belong to the calculated collinear order, which may well not be the real one, and another order would have others.", "The spins are turned slightly, with all the electrons free to relax, and the energy is mapped on E = −Σ J e·e over pairs of unit vectors, so a positive J favours parallel spins.", "The model leaves out anisotropy, which can hold a collinear order against a small gain.", "The Curie–Weiss temperature is much rougher than an ordering temperature, and can have the wrong sign where couplings compete.", "A coupling's neighbours are the number of such pairs that an atom of its first site has, on average.", "The remaining notes are on the crystal's structure and ground state.", "Without a U, r²SCAN can turn an insulating oxide or halide with moments into a metal.", "r²SCAN can give a metal moments that are too large, or that the real one lacks, and can choose the wrong order."], "caution": "Some of these results are doubtful; see the notes after them.", "values": {"neel_temperature_K": null, "mean_field_temperature_K": null, "curie_weiss_temperature_K": -55, "model_keeps_the_order": false, "magnon_bandwidth_meV": null, "mean_spins_with_what_they_induce_μB": {"Ru": 0.39}, "chief_couplings": [{"pair": "Ru–Ru", "distance_Å": 3.1, "neighbours": 2, "spins": "opposed", "J_meV": -19.9}, {"pair": "Ru–Ru", "distance_Å": 4.49, "neighbours": 4, "spins": "opposed", "J_meV": 0.7}, {"pair": "Ru–Ru", "distance_Å": 5.45, "neighbours": 8, "spins": "parallel", "J_meV": 0.6}, {"pair": "Ru–Ru", "distance_Å": 6.2, "neighbours": 2, "spins": "parallel", "J_meV": 4.0}, {"pair": "Ru–Ru", "distance_Å": 6.3, "neighbours": 2, "spins": "parallel", "J_meV": 3.4}, {"pair": "Ru–Ru", "distance_Å": 6.39, "neighbours": 2, "spins": "parallel", "J_meV": -2.0}, {"pair": "Ru–Ru", "distance_Å": 7.03, "neighbours": 4, "spins": "opposed", "J_meV": 2.8}]}, "structure": {"cell": {"a": 6.305, "b": 6.386, "c": 3.1}, "sites": [["Rh", "2a", 0, 0, 0], ["Ru", "2c", 0.5, 0, 0.5], ["O", "4h", 0.1979, 0, 0.5], ["O", "4i", 0, 0.3099, 0]], "relaxed_in": "r²SCAN", "starting_structure": "a calculated one from the Open Quantum Materials Database"}, "ground_state": {"method": "r²SCAN", "program": "dft", "energy_above_hull_meV_per_atom": 0, "magnetic_order": "antiferromagnetic"}, "notes_on_the_results": {"notes": ["The state that began with all its spins parallel has lost its moments, and lies 13 meV per spin above this order in r²SCAN, which is far less than parallel spins do in the model. So its spins don't follow the model, and none of these values can be relied on.", "An oxide or a halide without a gap is often a false metal, whose couplings can be far from the real crystal's.", "In this calculation it is a metal.", "All of one atom's couplings add up to: Ru +45.8 meV. In such a sum each counts as positive where it favours this order. The model fades them out between 12 and 24 Å, and each sum is of the faded ones, though the chief couplings are given whole. In the model, parallel spins lie 30 meV per spin above this order, with the structure held.", "Cooled in UppASD, the model ends in a spiral or canted state, 8.7 meV per spin below this order. That gain is 27.6% of the cooled state's energy. In that state the Ru–Ru pairs at 6.30 Å that are parallel in this order have a mean cosine of −1.00, and the Ru–Ru pairs at 7.03 Å that are opposed in this order have a mean cosine of +1.00.", "In a classical Monte Carlo (UppASD) the cooled state orders at 141 K, against 245 K in mean field. Since that state isn't the collinear order that was calculated, neither of its temperatures is given as a value. Couplings from small turns may not hold so far from the calculated order, so they suggest only that turning some spins would lower it. In one direction its order has next to no stiffness, since its layers or chains are hardly coupled or since couplings cancel, and a lone layer or chain of such spins never quite orders. So the Monte Carlo's figure is only an estimate: the temperature at which the order spreads across the finite sample that was simulated, or across one of its layers. Whether and where the real crystal orders would depend on its anisotropy and on quantum fluctuations, which are left out.", "The response is on a k-mesh of 729 points, with a smearing of 0.1 eV.", "A metal's distant couplings converge slowly. In our test on 142 metals of up to 16 atoms, by the force theorem, a k-mesh 1.5 times as fine, with the couplings faded out by 36 Å, changed the mean-field temperature by a median 1%. It changed those stiffnesses and magnon speeds that we would give as values by a median 3%, and one in ten by over 14%, and it reversed the order's stability against small turns in 9 of the metals.", "The remaining notes are on the crystal's structure and ground state.", "The ground state leaves out spin–orbit coupling, which is strong on Ru, and can change or remove the moments, and with them the order and any gap."]}, "run_times": {"this_property": ["r²SCAN single point (12 atoms, 108 k-points, spin-polarised, light settings): 12 s on 4 vCPUs (AMD EPYC).", "r²SCAN single point with exchange couplings (12 atoms, 9×9×9 k-mesh, spin-polarised): 13 min on 8 vCPUs (Intel Xeon).", "UppASD, classical Heisenberg Monte Carlo temperature scan with the model's ground state (2 spins and 934 couplings per cell, supercells of some thousands of spins): 9.6 min on 2 vCPUs (AMD EPYC).", "Together these used 2.0 vCPU-hours."]}}